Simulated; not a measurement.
{"formula": "CaIn2Sb", "space_group": "I-4m2", "property": "relaxed structure and formation energy", "method": {"name": "r²SCAN+rVV10", "program": "dft"}, "notes": ["A learned potential took the relaxation's first steps, and DFT finished it. No distortion of lower symmetry was looked for, except any that an order of spins or orbitals brings, so the crystal may be unstable against one.", "The values with spin–orbit coupling rest on a further run, with no atom moved. All the others leave it out.", "The hull is built from a list of measured and predicted phases of these elements, in the same method. Most of those were relaxed by a learned potential and then loosely by DFT, which in a few left the potential's cell as it was.", "The states at the Fermi level are averaged over about 0.1 eV.", "A label such as In1 counts that element's sites, in the structure's order.", "The formation energy is relative to fcc Ca, fcc In and rhombohedral Sb.", "Our list of phases has no other structure of this formula, so none was compared."], "structure": {"cell": {"a": 4.656, "c": 9.723}, "sites": [["Ca", "2a", 0, 0, 0], ["In", "2b", 0, 0, 0.5], ["In", "2c", 0, 0.5, 0.25], ["Sb", "2d", 0, 0.5, 0.75]], "relaxed_in": "r²SCAN+rVV10", "before_relaxation": {"source": "a calculated one from the Alexandria database", "space_group": "I-4m2", "cell": {"a": 4.729, "c": 9.799}, "sites": [["Ca", "2a", 0, 0, 0], ["In", "2b", 0, 0, 0.5], ["In", "2c", 0, 0.5, 0.25], ["Sb", "2d", 0, 0.5, 0.75]]}}, "values": {"formation_energy_eV_per_atom": -0.453, "energy_above_hull_meV_per_atom": 139, "cohesive_energy_eV_per_atom": 3.03, "band_gap_eV": 0.0, "states_at_fermi_level_per_eV_per_atom": 0.37, "unenhanced_sommerfeld_coefficient_mJ_per_K2_per_mol_of_atoms": 0.87, "density_g_per_cm3": 6.17, "volume_Å3_per_atom": 26.35, "magnetic_order": "none", "formation_energy_with_spin_orbit_eV_per_atom": -0.455, "band_gap_with_spin_orbit_eV": 0.0, "states_at_fermi_level_with_spin_orbit_per_eV_per_atom": 0.37, "dimensions_of_bonding": 3, "is_polar": false, "nearest_neighbours_Å": {"Ca–In": 3.29, "In–Sb": 3.29}, "neighbours": {"Ca": "8 In (4 at 3.29 and 4 at 3.37 Å) and 4 Sb at 3.37 Å [cuboctahedron]", "In1": "4 Ca at 3.29 Å, 4 In at 3.37 Å and 4 Sb at 3.37 Å [cuboctahedron]", "In2": "4 Sb at 3.29 Å, 4 Ca at 3.37 Å and 4 In at 3.37 Å", "Sb": "8 In (4 at 3.29 and 4 at 3.37 Å) and 4 Ca at 3.37 Å [cuboctahedron]"}, "lowest_mixture_of_other_formulas": [{"formula": "CaInSb", "space_group": "Cmcm", "share_of_atoms": 0.75, "formation_energy_eV_per_atom": -0.79, "structure_is_from": "Alexandria"}, {"formula": "In", "share_of_atoms": 0.25}], "energy_above_that_mixture_meV_per_atom": 139}, "notes_on_the_results": {"notes": ["No lower state came from starting with parallel or opposed spins."], "on_the_method": {"known_error": "On compounds with a large volume per atom in our tests, it missed measured formation enthalpies by 0.06 eV per atom and volumes by 1.7% on average. Its competing phases and elements may have used any of our builds. Put on one zero, their energies agreed within 0.13 meV per atom in nine of ten, but about one magnetic run in fifty ended in another state."}}, "run_times": {"relaxation_and_ground_state": ["The learned potential PET-MAD, first guess at the structure, which DFT may not use (4 atoms): 11 s on 4 vCPUs (Intel Xeon).", "r²SCAN+rVV10 single point, 6 runs: from 9 s (4 atoms, 288 k-points, light settings) to 22 s (8 atoms, 144 k-points, spin-polarised, light settings) on 4 vCPUs (Intel Xeon), summing to 85 s.", "r²SCAN+rVV10 single point (8 atoms, 144 k-points, spin-polarised, light settings): 10 s on 16 vCPUs (Intel Xeon).", "r²SCAN+rVV10 relaxation (4 atoms, 400 k-points, 4 steps): 19 s on 4 vCPUs (Intel Xeon).", "r²SCAN+rVV10 relaxation (4 atoms, 2,025 k-points, 5 steps): 14 s on 16 vCPUs (Intel Xeon).", "r²SCAN+rVV10 single point with band energies (4 atoms, 400 k-points, bands at 199 k-points): 28 s on 4 vCPUs (Intel Xeon).", "r²SCAN+rVV10 single point with density of states (4 atoms, 1,728 k-points): 28 s on 4 vCPUs (Intel Xeon).", "r²SCAN+rVV10+SOC single point with density of states (4 atoms, 1,728 k-points): 25 s on 16 vCPUs (Intel Xeon).", "Together these used 24 vCPU-minutes."]}}